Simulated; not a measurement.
{"formula": "Rb2U2SnSe6", "space_group": "C2/m", "property": "magnetic ground state among collinear orders", "method": {"name": "r²SCAN+rVV10", "program": "dft", "known_error": "On compounds of Ce, Yb and the actinides in our tests, it told rightly whether a magnet has a net moment or is an antiferromagnet in 29 of 41, and gave moments to 30 of 43 that have no magnetic order. Its competing phases and elements may have used any of our builds. Put on one zero, their energies agreed within 0.13 meV per atom in nine of ten, but about one magnetic run in fifty ended in another state."}, "notes": ["The moments are spins alone, and a site's is that within a sphere whose radius is about 0.4 of its atom's shortest bond.", "A label such as Se1 counts that element's sites, in the structure's order.", "The values with spin–orbit coupling rest on a further run, with no atom moved and the spins started along c. All the others leave it out. A small change in an actinide's spin doesn't show that the coupling matters little.", "The polarisation is averaged over about 0.1 eV.", "A partly filled 5f shell has several states in r²SCAN, and a calculation can end in one that is up to 0.1 eV per atom above the lowest, with another gap and another ranking of the magnetic orders.", "The moments on uranium are the spins alone, without the orbital moment, which opposes the spin and is usually as large or larger. The real moments on uranium, and their order, may be quite different, or they may vanish.", "The ground state's two gaps alone don't show whether spin–orbit coupling has inverted the bands.", "r²SCAN+rVV10 can give a metal moments that are too large, or that the real one lacks, and can choose the wrong order."], "caution": "Some of these results are doubtful; see the notes after them.", "structure": {"cell": {"a": 7.323, "b": 12.722, "c": 8.271, "beta": 106.04}, "sites": [["Rb", "4g", 0, 0.159, 0], ["U", "4h", 0, 0.3339, 0.5], ["Sn", "2c", 0, 0, 0.5], ["Se", "4i", 0.2906, 0, 0.3039], ["Se", "8j", 0.2357, 0.1758, 0.6949]], "relaxed_in": "r²SCAN+rVV10", "starting_structure": "a calculated one from the Alexandria database"}, "values": {"magnetic_order": "ferromagnetic", "kind_of_order_is_decided_in_this_method": false, "net_moment_μB_per_formula_unit": 4.0, "magnetisation_T": 0.13, "site_moments_μB": {"U": 2.06, "Se1": -0.08, "Se2": -0.08}, "spin_polarisation_at_fermi_level_percent": 100, "whole_band_gap_of_the_insulating_spin_eV": 2.12, "with_spin_orbit": {"sizes_of_spin_moments_μB": {"U": 1.9}, "net_spin_moment_μB_per_formula_unit": 3.77}, "without_it_on_the_same_k_points": {"sizes_of_spin_moments_μB": {"U": 2.0}, "net_spin_moment_μB_per_formula_unit": 4.0}, "list_of_orders": [{"order": "spins opposed in none of the U–U pairs at 4.23 Å, none at 7.32 Å and all at 8.27 Å", "energy_meV_per_magnetic_atom": 0.0}, {"order": "parallel spins", "energy_meV_per_magnetic_atom": 0}, {"order": "spins opposed in 1/3 of the U–U pairs at 4.23 Å, all at 7.32 Å and none at 8.27 Å", "energy_meV_per_magnetic_atom": 16.7}, {"order": "spins opposed in 1/3 of the U–U pairs at 4.23 Å, all at 7.32 Å and all at 8.27 Å", "energy_meV_per_magnetic_atom": 16.8}, {"order": "spins opposed in all of the U–U pairs at 4.23 Å, none at 7.32 Å and all at 8.27 Å", "energy_meV_per_magnetic_atom": 82}]}, "ground_state": {"method": "r²SCAN+rVV10", "program": "dft", "energy_above_hull_meV_per_atom": 1}, "notes_on_the_results": {"notes": ["By their coarse meshes of k-points, the list's energies can be several meV off.", "The magnetic order is undecided, since the lowest states are too close to rank with confidence. One of them has opposed spins and no net moment, and the values are for another.", "This is the lowest state found from 14 collinear starts. The list's distances and energies, per U, are from rougher runs with fewer k-points, on the structure relaxed from parallel spins. With the full k-points, and relaxed only where that promised a gain, the best other state lies within 0.1 meV per U of it. The list leaves out further states, from +18.4 up.", "It is a half-metal, with its gap in the minority spin. r²SCAN puts the filled 5f levels of uranium too high and the empty ones too low, which can close a gap, and then makes its magnetic order and spin polarisation unreliable."]}}